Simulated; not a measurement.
{"series": "The residual resistivity of TiSi2 (C54) with vacancies on sites of Si", "what_changes": "their number", "about": "These values are gathered from the members' own records, and the series may have further members that aren't given here. A pair of members is compared in the methods that have both. The methods disagree on it if two put it in opposite orders, each by more than any stated margin, and it's otherwise too close to tell if one is within that margin. Signs are counted likewise. A percentage is null where the mean size is within the margin. Agreement between methods doesn't show that they're right.", "quantities": [{"quantity": "the residual resistivity, in µΩ·cm", "methods_and_checks": ["The Kubo–Greenwood formula on plane-wave DFT in VASP, with our own extrapolation from an added scattering rate η to none, in three random supercells of about 200 sites, with their atoms at rest after relaxations by a learned potential and then PBEsol. The cells' scatter leaves a value unsure by several per cent or more, in all the methods alike, so close members' order is unsure. We didn't calculate whether a crystal would hold so much disorder. We compared about 680 of our results with about 3 defects for each 100 sites, in PBEsol, with the dilute limit by another method and program, which they needn't match exactly. In hosts with ample carriers, about 530 defects with no spin gave a median of 0.99 times that limit, with four fifths between 0.78 and 1.22 times, and all between 0.3 and 2.5. Another 70 weak scatterers, whose limit is under 5 µΩ·cm, gave 0.8 to 2.3 times, and 34 that were run with spin 0.2 to 1.9. In semimetals and other hosts with few carriers, 46 gave 0.1 to 3.3 times. That leaves out the cases that we call unresolved and ten whose guests lay in another place, and no larger amount was compared. The functionals share these errors, so their spread is no bound on them. This method narrowly passed its lab check on crystals. r²SCAN (or PBEsol, for three with moments) was off by a factor of 1.32 on average, where our limit for passing is 1.35, against the measured residual resistivities of 21 crystals with 2 to 26% of vacancies or solutes. It gave 0.6 to 1.3 times the measured value, but 3.5 times for one nitride whose perfect crystal is unstable. It put in the right order all ten pairs that differ only in amount, and whose measured values differ by over 20%. None had interstitials or exchanged atoms, and none was of NiAl, TiN, Ru, Mo, Rh or Ir."], "members": [{"member": "2.9 for each 100 of all its sites, which is 4% of its Si sites", "r²SCAN": 65.3, "PBEsol": 64.4, "LDA": 64.8}, {"member": "6.2 for each 100 of all its sites, which is 9% of its Si sites", "r²SCAN": 111.0, "PBEsol": 109.0, "LDA": 109.0}, {"member": "11.9 for each 100 of all its sites, which is 18% of its Si sites", "note": "In the relaxation up to 24% of a cell's atoms on sites moved by over 0.6 Å, so the lattice has partly rebuilt itself, and the name says only how it began. A cell changed its shape by 7%, which a film's surroundings might not allow. A relaxation stopped early, with forces of up to 0.39 eV/Å and pressures of up to 0.3 GPa.", "r²SCAN": 155.0, "PBEsol": 153.0, "LDA": 154.0}], "agreement": {"margin": 2.0, "all methods": {"on_each_member's_sign": {"agree": 3, "disagree": 0}, "on_each_pair's_order": {"agree": 3, "disagree": 0}}, "PBEsol against r²SCAN": {"on_each_member's_sign": {"agree": 3, "disagree": 0}, "on_each_pair's_order": {"agree": 3, "disagree": 0}, "mean_difference": -1.63, "mean_absolute_difference_as_percent_of_the_mean_size": 1.5, "mean_absolute_difference_in_changes_between_members_as_percent_of_their_mean_size": 1.2}, "LDA against r²SCAN": {"on_each_member's_sign": {"agree": 3, "disagree": 0}, "on_each_pair's_order": {"agree": 3, "disagree": 0}, "mean_difference": -1.17, "mean_absolute_difference_as_percent_of_the_mean_size": 1.1, "mean_absolute_difference_in_changes_between_members_as_percent_of_their_mean_size": 1.7}}}]}